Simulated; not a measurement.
{"formula": "Ni2PdCu9", "space_group": "P4/mmm", "property": "plasma frequency and Fermi velocity", "method": {"name": "r²SCAN", "program": "The DFT code and BoltzTraP2 26.3.1", "known_error": "In our tests on 28 metals, its plasma frequencies missed the measured ones by 13% in the median and were mostly too high, most of all in the magnets Fe and FeSn, at 1.7 and 2.6 times the measured."}, "notes": ["BoltzTraP2 interpolated the bands from 355 irreducible k-points. The sums over the Fermi surface are at 300 K, without spin–orbit coupling. The plasma frequency is Drude's, unscreened. All electrons are taken to have one mean free path λ, which isn't calculated. Correlations that make electrons heavier are left out."], "values": {"plasma_frequency_eV": 5.98, "rms_fermi_velocity_1e5_m_per_s": 6.14, "resistivity_times_mean_free_path_1e-16_ohm_m2": 8.96, "lowest_plasma_frequency_eV": 5.98, "highest_plasma_frequency_eV": 5.99, "resistivity_times_mean_free_path_along_best_axis_1e-16_ohm_m2": 8.85, "resistivity_times_mean_free_path_along_worst_axis_1e-16_ohm_m2": 9.02}, "structure": {"cell": {"a": 3.598, "c": 10.708}, "sites": [["Ni", "2g", 0, 0, 0.3382], ["Pd", "1a", 0, 0, 0], ["Cu", "1c", 0.5, 0.5, 0], ["Cu", "2e", 0, 0.5, 0.5], ["Cu", "2h", 0.5, 0.5, 0.3383], ["Cu", "4i", 0, 0.5, 0.1764]], "relaxed_in": "r²SCAN", "starting_structure": "a calculated one from the Alexandria database"}, "ground_state": {"method": "r²SCAN", "program": "dft", "energy_above_hull_meV_per_atom": 26, "magnetic_order": "none"}, "notes_on_the_results": {"notes": ["The plasma frequency is 5.99 eV in the ab plane and 5.98 along c, with a root mean square of 5.98. On their own k-mesh, these sums have 0.42 states per eV and atom at the Fermi level.", "The resistivity times λ is 9.02 × 10⁻¹⁶ Ω m² in the ab plane and 8.85 along c, with a harmonic mean of 8.96."]}, "run_times": {"this_property": ["r²SCAN single point with band energies (12 atoms, 324 k-points, bands at 60 k-points): 24 s on 4 vCPUs (AMD EPYC).", "r²SCAN single point with band energies, 4 runs (12 atoms, 324 k-points): from 11 s (bands at 156 k-points) to 21 s (bands at 320 k-points) on 16 vCPUs (AMD EPYC), summing to 72 s.", "BoltzTraP2, band interpolation and Boltzmann transport, 3 runs (12 atoms): from 13 s (12 bands, 156 irreducible k-points) to 14 s (9 bands, 60 irreducible k-points) on 4 vCPUs (AMD EPYC), summing to 40 s.", "Together these used 23 vCPU-minutes."]}}